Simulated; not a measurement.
{"step": "COOH* → CO2* + H*", "face": "ZrSi₂(021)", "about": "Part of a network of reactions for the thermal atomic layer deposition of ZrSi2 on itself. The slab was cut from the crystal at rev-vdW-DF2's lattice (a = 3.698, b = 14.789, c = 3.674 Å), and is 8.9 Å thick, with its lowest 56% of atoms held and Si outermost. In rev-vdW-DF2 it had the lowest surface energy, by only 2.8%, of 36 endings of 9 low-index faces that aren't polar, each in its smallest cell, at chemical potentials midway between those of the film's equilibria with its two neighbouring solids. In rev-vdW-DF2's tests of this slab with Cl, CO and an adatom, a finer k-mesh than the energies' moved an energy of adsorption by up to 0.02 eV (1.3%), a wider cell (where the site was the same) by 0.03 eV (2.3%), and more held layers by 0.10 eV (7.1%), where the percentages are of those energies' mean size. By rev-vdW-DF2's static energies this ending would take up more Si even at the film's Si-poor limit, so a lone fragment here binds to a face that would probably be partly covered.", "method": "Plane-wave PAW DFT in our DFT code. rev-vdW-DF2 made the structures and vibrations, from starts that learned potentials proposed, and r²SCAN+rVV10, optB88-vdW and RPBE are single points on those structures. optB88-vdW is close kin to rev-vdW-DF2, so their agreement shows little, and RPBE has no dispersion, so it binds large fragments too weakly. A star marks what is adsorbed. Each fragment is alone in its cell on a clean face, where a film that grows is crowded and rough. Energies are electronic, with no zero-point energy unless they say so. The slab is Zr18Si36, with its lowest 30 atoms held, in a cell of 0.92 nm² by 25 Å, with a dipole correction. Its k-mesh is 2×2 shifted for structures and 3×3 for energies, which are extrapolated from a Gaussian smearing of 0.2 eV. Each energy had a search for lower electronic states. rev-vdW-DF2's also tested for a magnet, and the other methods have spin only where it found one. Wavenumbers are with the slab held still, so by the reduced mass the stretch of a bond to one of its atoms is too low, by up to about half where that atom is much the lighter. Reactants and products are each at their lowest found, and apart, from runs that aren't among those timed here. Atoms count as bonded within 1.22 times the sum of their covalent radii plus 0.1 Å, and hollows of different stacking aren't told apart.", "search": "The learned potential PET-MAD began 18 scans and 40 guesses with the bonds half made, and refined the lowest, which it also tried at 24 other places. Another learned potential climbed from 32 copies of the lowest tops. DFT tried 3 of the lowest paths, and a lower one may exist. Moves between sites and conformers are taken to be faster than the step. One calculator jumped between all these structures, which is the likely cause of any warning on its trajectory's energy.", "known_errors": ["Against 15 barriers of small molecules on Ru, Rh, Ir and NiAl, derived from measurements (three are those of functionals that match molecular beams, one of them RPBE), the mean absolute error was 0.41 eV (46% of the mean size) in rev-vdW-DF2, 0.50 (55%) in r²SCAN+rVV10, 0.35 (39%) in optB88-vdW and 0.16 (18%) in RPBE. On average rev-vdW-DF2 put the 7 from the gas 0.56 eV (77%) too low, the 5 splittings on the surface 0.29 eV (31%) too low and the 3 recombinations 0.28 eV (22%) too high. In rev-vdW-DF2, 29 differences between them of over 0.2 eV (0.87 on average) were 58% off, and 86% had the right sign. So rev-vdW-DF2 missed our pass mark (0.2 eV and 25%, with differences under 50% off and 85% right in sign). RPBE met it. Trends between faces are barely tested. No measured case had a halogen, a precursor or a large ligand, or was on Mo or a silicide.", "A random 162 steps were searched again on PET-MAD alone, about three times as hard and from another seed. In rev-vdW-DF2 its top was over 0.1 eV lower (about 14% of a typical barrier) in 24, and that much higher in 11. Only 10 of the lower ones were converged saddles that lead to the products, and those were at most 0.5 eV lower.", "As a test of the program alone, VASP made r²SCAN+rVV10 single points on the same structures for 1099 steps of smaller fragments without spin. Its barriers differed from our DFT code's by a mean 0.004 eV (0.6% of their mean size), and by at most 0.03."], "outcome": "The top is a saddle that was converged on DFT's forces, with a negative curvature along its mode. DFT relaxations from its two sides gave the structures before and after it. Those could stop at 0.05 eV/Å, so either may be a shelf and no true minimum.", "top_above_the_reactants_eV": {"rev-vdW-DF2": 0.64, "r²SCAN+rVV10": 0.77, "optB88-vdW": 0.68, "RPBE": 0.91, "range": "0.27 eV, 36% of their mean size (0.13 eV without RPBE)"}, "reaction_energy_eV": {"rev-vdW-DF2": -0.27, "r²SCAN+rVV10": -0.2, "optB88-vdW": -0.29, "RPBE": -0.01, "range": "0.28 eV, 145% of their mean size (0.09 eV without RPBE)", "signs": "too near zero to tell"}, "rates": {"about": "By transition-state theory, at kT/h over the highest in free energy of the top and the two sides, with no tunnelling, diffusion or count of equivalent paths. Where two fragments meet, a constant is per site, and is to be multiplied by both coverages. The adsorbate's atoms vibrate harmonically on a rigid slab, with imaginary modes and those under 50 cm⁻¹ raised to that, which understates the entropy of what is loosely bound.", "°C": [200, 300, 400], "forward": {"rev-vdW-DF2_zero_point_change_to_the_top_eV": -0.2, "rev-vdW-DF2_prefactor_over_the_top_at_300_°C_per_s": "1.3e+12", "log10_rate_constant_per_s": {"rev-vdW-DF2": [7.3, 8.2, 8.8], "r²SCAN+rVV10": [5.9, 7.0, 7.8], "optB88-vdW": [6.9, 7.9, 8.5], "RPBE": [4.5, 5.9, 6.8], "range": [2.8, 2.3, 2.0], "range_without_RPBE": [1.4, 1.2, 1.0]}}, "backward": {"rev-vdW-DF2_zero_point_change_to_the_top_eV": -0.06, "rev-vdW-DF2_prefactor_over_the_top_at_300_°C_per_s": "6.8e+12", "log10_rate_constant_per_s": {"rev-vdW-DF2": [3.6, 5.3, 6.4], "r²SCAN+rVV10": [3.1, 4.8, 6.0], "optB88-vdW": [3.0, 4.8, 6.0], "RPBE": [3.7, 5.3, 6.4], "range": [0.7, 0.5, 0.4], "range_without_RPBE": [0.6, 0.5, 0.4]}}}, "in_rev-vdW-DF2": {"apart": {"COOH*": "O to 1 Zr; C to 1 Si", "H*": "H to 1 Si and 1 Zr", "CO2*": "O to 1 Zr (×2); C to 1 Si and 2 Zr"}, "along_the_path": {"before": {"eV_against_the_top_on_the_structures_mesh": -0.18, "parting_O3–H4_Å": 0.99, "bonded": "O to 1 Zr (×2); C to 1 Si and 2 Zr"}, "top": {"eV_against_the_top_on_the_structures_mesh": 0.0, "parting_O3–H4_Å": 1.21, "bonded": "O to 1 Zr (×2); C to 1 Si and 2 Zr; H to 1 Si"}, "after": {"eV_against_the_top_on_the_structures_mesh": -0.81, "parting_O3–H4_Å": 2.46, "bonded": "O to 1 Zr (×2); C to 1 Si and 2 Zr; H to 1 Si"}}, "at_the_top": {"bonds_to_the_slab_Å": {"O1–Zr(s)": [2.25], "C2–Si(s)": [1.94], "C2–Zr(s)": [2.65, 2.71], "O3–Zr(s)": [2.36], "H4–Si(s)": [1.9]}, "own_bonds_Å": {"O1–C2": 1.27, "C2–O3": 1.34, "O3–H4": 1.21}, "bader_charge_e": -1.28, "bader_charges_e": {"O1": -1.14, "C2": 0.67, "O3": -1.09, "H4": 0.28}, "work_function_eV": {"clean": 4.95, "with_it": 5.02}, "d_band_centre_of_the_bonded_atoms_when_clean_eV": 1.3, "largest_move_of_a_slab_atom_Å": 0.27, "wavenumbers_cm-1": "1151i 154 233 292 311 315 501 689 974 1071 1121 1380", "structure_Å": "O1 0.00 0.00 1.09; C2 -1.13 -0.54 0.88; O3 -1.35 -1.83 1.17; H4 -0.49 -2.61 0.85; Zr(s) 0.17 0.83 -0.99; Zr(s) -1.94 -2.24 -1.08; Si(s) -2.60 0.44 0.06; Si(s) 0.38 -3.74 -0.41"}}, "run_times": ["a search for a fragment's poses with the learned potential PET-MAD (58 atoms): 441 s on 16 vCPUs (AMD EPYC).", "a search for a step's saddles with the learned potential PET-MAD (58 atoms): 227 s on 16 vCPUs (AMD EPYC).", "rev-vdW-DF2 search for a saddle and its ends in our DFT code, with the learned potential PET-MAD choosing the steps, 2 runs (58 atoms): 197 to 547 s each on 16 vCPUs (Intel Xeon).", "rev-vdW-DF2 relaxation of a slab in our DFT code (54 atoms): 18 s on 16 vCPUs (AMD EPYC).", "rev-vdW-DF2 single point on a slab in our DFT code, with a search for lower electronic states, 3 runs (54 to 58 atoms): 11 to 97 s each on 16 vCPUs (AMD EPYC).", "r²SCAN+rVV10 single point on a slab in our DFT code, with a search for lower electronic states, 2 runs (54 to 58 atoms): 105 to 124 s each on 16 vCPUs (Intel Xeon).", "optB88-vdW single point on a slab in our DFT code, with a search for lower electronic states, 2 runs (54 to 58 atoms): 22 to 50 s each on 16 vCPUs (AMD EPYC, Intel Xeon).", "RPBE single point on a slab in our DFT code, with a search for lower electronic states, 2 runs (54 to 58 atoms): 16 to 22 s each on 16 vCPUs (AMD EPYC).", "searches for saddles and their ends with a learned potential, and not DFT (58 atoms): 13 s on one shared H100.", "rev-vdW-DF2 force constants of an adsorbate by finite differences in our DFT code (58 atoms): 220 s on 16 vCPUs (AMD EPYC)."]}